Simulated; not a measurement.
{"formula": "PtAg3", "space_group": "Pm-3m", "property": "phonon spectrum", "method": {"name": "harmonic phonons by finite displacements in r²SCAN", "program": "The DFT code for the forces and phonopy 4.13 for the interpolation, with our own scripts for the force constants and sums", "known_error": "In our tests on crystals that r²SCAN makes metals without moments, the entropy at 298 K was typically 2% from the measured one and at worst 13% too low (13 crystals), the highest optical frequency at Γ, without any longitudinal shift, typically 4% and at worst 14% (14), and the zone's boundary wasn't tested."}, "notes": ["The force constants are from frozen waves at 5 distinct wavevectors, on a superlattice that is at least 11 Å across.", "The electrons are smeared by 0.15 eV, which weakens any anomaly that comes from the Fermi surface.", "The sums over the modes are given whether or not the crystal survives to each temperature, and leave out anharmonicity, thermal expansion and the electrons' part.", "The k-points can move a metal's low modes far: in our tests a denser mesh raised one by half in one metal, and made a large imaginary one real in another.", "An instability that the Fermi surface causes between the calculated wavevectors could be missed, as could a weak one to a uniform strain.", "The Debye temperature is that of a Debye spectrum with the same mean frequency, and can lie far from the usual one, which rests on the sound waves.", "The dispersion's lines are in the reciprocal axes of the conventional cell, and run from Γ up to the wave that doubles the primitive cell. A point with * is interpolated, which is least sure for the lowest branches, and can make a real mode imaginary.", "The values leave out spin–orbit coupling."], "caution": "The crystal's structure or ground state is in some doubt; see the notes after the results.", "structure": {"cell": {"a": 4.051}, "sites": [["Pt", "1a", 0, 0, 0], ["Ag", "3c", 0, 0.5, 0.5]], "relaxed_in": "r²SCAN", "starting_structure": "a calculated one from the Materials Project"}, "values": {"has_imaginary_modes": false, "highest_frequency_cm-1": 186, "optical_frequencies_at_gamma_cm-1": [111, 111, 111, 118, 118, 118, 177, 177, 177], "frequencies_at_zone_boundary_cm-1": {"X": [69, 69, 87, 87, 99, 119, 129, 141, 141, 141, 152, 152], "R": [70, 70, 70, 79, 79, 79, 82, 82, 179, 179, 179, 186], "M": [70, 70, 82, 82, 92, 124, 125, 125, 148, 148, 159, 164]}, "dispersion_cm-1": {"(ζ, 0, 0)": {"ζ = 0": [0, 0, 0, 111, 111, 111, 118, 118, 118, 177, 177, 177], "ζ = 1/8*": [21, 21, 36, 110, 110, 111, 118, 120, 120, 174, 174, 174], "ζ = 1/4*": [41, 41, 69, 105, 105, 111, 119, 125, 125, 167, 168, 168], "ζ = 3/8*": [59, 59, 93, 95, 95, 117, 119, 134, 134, 154, 159, 159], "ζ = 1/2": [69, 69, 87, 87, 99, 119, 129, 141, 141, 141, 152, 152]}, "(ζ, ζ, 0)": {"ζ = 0": [0, 0, 0, 111, 111, 111, 118, 118, 118, 177, 177, 177], "ζ = 1/8*": [19, 29, 54, 109, 110, 110, 116, 120, 124, 171, 172, 174], "ζ = 1/4*": [39, 58, 89, 102, 108, 109, 112, 122, 140, 158, 160, 168], "ζ = 3/8*": [58, 79, 82, 91, 93, 112, 124, 137, 143, 150, 155, 164], "ζ = 1/2": [70, 70, 82, 82, 92, 124, 125, 125, 148, 148, 159, 164]}, "(ζ, ζ, ζ)": {"ζ = 0": [0, 0, 0, 111, 111, 111, 118, 118, 118, 177, 177, 177], "ζ = 1/8*": [28, 28, 68, 107, 107, 113, 113, 124, 124, 169, 169, 173], "ζ = 1/4": [52, 52, 96, 96, 97, 101, 124, 124, 136, 162, 162, 172], "ζ = 3/8*": [68, 68, 82, 84, 84, 86, 97, 97, 169, 173, 173, 180], "ζ = 1/2": [70, 70, 70, 79, 79, 79, 82, 82, 179, 179, 179, 186]}}, "density_of_states": {"bin_width_cm-1": 10, "percent_of_modes": [0, 0, 1, 1, 2, 3, 6, 6, 11, 10, 10, 7, 7, 6, 5, 9, 12, 5, 0]}, "mean_frequency_cm-1": 114, "mean_frequency_by_element_cm-1": {"Pt": 92, "Ag": 122}, "debye_temperature_of_the_mean_frequency_K": 219, "widest_gap_cm-1": 0, "zero_point_energy_meV_per_atom": 21.3, "vibrational_free_energy_meV_per_atom": {"50 K": 20, "100 K": 14, "200 K": -12, "298 K": -50, "600 K": -210, "1000 K": -483}, "vibrational_entropy_J_per_K_mol_atoms": {"50 K": 5.9, "100 K": 17.0, "200 K": 32.2, "298 K": 41.7, "600 K": 58.9, "1000 K": 71.6}, "isochoric_heat_capacity_J_per_K_mol_atoms": {"50 K": 11.5, "100 K": 19.8, "200 K": 23.5, "298 K": 24.3, "600 K": 24.8, "1000 K": 24.9}, "isochoric_specific_heat_at_298_K_J_per_g_K": 0.187, "mean_on_site_force_constant_N_per_m": {"Pt": 111, "Ag": 102}, "rms_displacement_along_one_axis_at_298_K_Å": {"Pt": 0.085, "Ag": 0.087}, "rms_displacement_along_one_axis_at_0_K_Å": {"Pt": 0.033, "Ag": 0.038}}, "ground_state": {"method": "r²SCAN", "program": "dft", "energy_above_hull_meV_per_atom": 27, "magnetic_order": "none"}, "notes_on_the_results": {"notes": ["The zone's boundary is listed only where a wave doubles the cell. The softest mode there has 72% of its kinetic energy on Pt and 28% on Ag, and moves the atoms mostly across the wavevector. Pt moves furthest.", "The spectrum has no gap wider than 6 cm⁻¹.", "The remaining notes are on the crystal's structure and ground state.", "Learned potentials relaxed some other structures of this formula and put them higher, and DFT didn't calculate them, so one may still be lower."]}, "run_times": {"this_property": ["r²SCAN single point (4 atoms, 2,000 k-points): 3 s on 4 vCPUs (AMD EPYC).", "r²SCAN single point, 8 runs: from 13 s (4 atoms, 2,000 k-points) to 87 s (16 atoms, 500 k-points) on 16 vCPUs (AMD EPYC), summing to 5.2 min.", "phonopy, phonon spectrum and thermal properties from given force constants (4 atoms): 2 s on 4 vCPUs (Intel Xeon).", "phonopy, phonon density of states from given force constants (4 atoms): 2 s on 4 vCPUs (Intel Xeon).", "phonopy, phonon dispersion from given force constants (4 atoms): 1 s on 4 vCPUs (Intel Xeon).", "Together these used 83 vCPU-minutes."]}}